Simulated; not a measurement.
{"film": "CoSi2", "face": "CoSi₂(110)", "precursor": "CoCp(CO)2", "co_reactants": ["SiH4"], "abbreviations": {"CpH": "cyclopentadiene, C5H6", "Cp": "cyclopentadienyl, C5H5"}, "about": "A calculated cycle of thermal atomic layer deposition (ALD), in growth on one face of the film itself, so it says nothing of nucleation on another material. Its values are calculated, and use a measurement only where they say so. The precursor and the process may never have been tried, and volatility wasn't calculated. * marks an adsorbed species, (g) a gas and (s) a solid. Formulas show which atoms are joined, and no multiple bonds.", "caveat": "In rev-vdW-DF2's tests of this slab with Cl, CO and an adatom, a finer k-mesh than the energies' moved an energy of adsorption by up to 0.03 eV (1.8%), a wider cell (where the site was the same) by 0.02 eV (1.3%), and more held layers by 0.03 eV (1.8%), where the percentages are of those energies' mean size.", "series": ["Thermal ALD on CoSi₂(110) with SiH4, in which the metal's precursor changes", "Thermal ALD on CoSi₂(110) from CoCp(CO)2, in which the co-reactant changes", "Thermal ALD from CoCp(CO)2 and SiH4, in which the film or its face changes"], "conditions": "CoCp(CO)2 at 10 Pa for 2 s, then SiH4 at 100 Pa for 10 s, each followed by 5 s in vacuum.", "method": {"slab": "The slab was cut from the crystal at rev-vdW-DF2's lattice (a = 5.349 Å), and is 7.6 Å thick, with its lowest 60% of atoms held and Co and Si outermost. In rev-vdW-DF2 its surface energy is 16% above that of the lowest face that was tried, (111), at chemical potentials midway between those of the film's equilibria with its two neighbouring solids.", "dft": "Plane-wave PAW DFT in our DFT code. Each adsorbed fragment and each step was calculated alone on a slab about 11 to 14 Å wide. Learned potentials proposed poses and paths, and rev-vdW-DF2 gave the structures and the adsorbates' harmonic vibrations. r²SCAN+rVV10, optB88-vdW and RPBE are single points on those. optB88-vdW is close kin to rev-vdW-DF2, so their agreement shows little. RPBE has no dispersion, and can leave a molecule unbound on those structures, which acts as a false barrier to its landing, so its kinetics means little for bulky precursors.", "network": "The steps were listed by rule: the loss of each ligand, the scissions of small fragments, chosen transfers of H and of ligands, and the ways to volatile products. A step outside that list may be faster. A metal complex or silane that any of our cycles doses is taken only in the pose in which it lands, even where a step makes it on the face. Some have a form that is lower by 0.2 to about 2 eV, so such a step can be far too slow. A larger ligand breaks down only by the one or two routes that a rough search with the learned potential PET-MAD found easiest, and takes H in one order. That choice matters: for one Ru precursor, adding other cycles' carbon fragments cut the growth 7 to 600 times, and the precursor's own deposition thousands of times.", "rates": "Harmonic transition-state theory, on the adsorbates' own modes less a saddle's lowest, with those under 50 cm⁻¹ raised to that, and ideal gases with their full entropy. There's no tunnelling, and equivalent paths count once. Diffusion and a molecule's landing in its adsorbed state are assumed to have no barrier. An atom joins or leaves a solid, with no barrier, as a bare adatom. On a flat face a lone one usually lies well above the solid, so the last ligand may leave more easily at a real step or island. A metal atom can also do so with one of the face's O, as at a kink, and in a further run with one halogen. Either can give etching, which may or may not be real. Where DFT's layers of a compound film's own elements, or of Al or Zn, gather into islands, atoms also pass straight between those and the solids, which can speed etching as well as growth, though a step's values are a lone adatom's. Other atoms first have to leave theirs.", "simulation": "Our own mean-field rate equations, with 15 sites a nm² and nothing fitted to measurements, ran from the clean face for up to 100 cycles. Residues can go on building up for thousands, so even a growth that isn't marked as still changing may later fall, or stop. By-products never return, one with a metal, Si or B but no C or H leaves no faster than its vapour pressure in that functional allows (where it isn't also a reactant, and the calculated solids and 100 Pa of O2 can make it up; RPBE's is often many powers of ten above the others', and can give false etching), and the face keeps its structure. In a cycle, residues stay on top and block the face, and a solid that their chemical potentials favour is only noted. The precursor was also run by itself, on the steps that all its cycles on this face share, and once more with its metal's carbides, nitrides, oxides and phosphides free to grow and one atomic layer of the film within reach. Any carbon of its own can also become graphite, with no barrier, in a third such run, and in no other. In those three its own O, and its N except on a nitride, are crowded as its other fragments are. No other solid has a surface of its own, so the model can miss the growth of an oxide that ends a real window. The cycles ended sooner only where they repeated exactly, or were very slow to integrate. Any others are marked as still changing if their deposit varied by over 5% plus 0.005 atoms a nm² in the last 30, unless they swing. A swing's mean can depend on the time steps. The metal and each calculated compound of the film's two elements can grow, with no barrier to nucleation or to mixing, though a bare metal atom reaches a compound only through its pure solid, and one atomic layer of the earlier film can react in each cycle, or in the whole of a reactant's run by itself. Many windows rest on that depth. Si or B that nothing takes up stays adsorbed, so its dose limits itself by assumption. Bare foreign adatoms that are under 1e-20 a site name no solid, unless the face also holds islands of them, or bare carbon chains.", "crowding": "A fragment's binding weakens as in DFT's layers of it, or of one with the same two or more atoms other than H, and steeply beyond the densest, which a small cell can make too sharp for a large ligand. Any other, and NH3, is raised by the layer's spreading pressure times its van der Waals footprint, and if it's volatile by at most its binding. Any attraction in DFT's layers is left out, unless single atoms gather into islands. A gas with a calculated vapour pressure counts as volatile above 1e-4 Pa, a sharp switch that can itself start or stop the growth. Only this cycle's own layers lend their curves, so another cycle on this face may crowd the same fragment differently. A molecule that may lie on top of the layer takes almost no room, so one that evaporates slowly can pile up past a layer. A metal complex's saddle is raised as its reactants are, and any other by the mean of its two sides. There are no hydrogen bonds between unlike species, so NH3 and H2O are hindered too much. In 5678 of our rev-vdW-DF2 calculations of a fragment or a saddle in a layer of another, made after this rule was chosen, the mean rise was 0.52 eV, and 0.80 eV by this rule, whose mean error was 0.50 eV (77% of the rises' mean size). 40% of those layers were of O, CO, Cl or F, and 75% on pure metals. A full layer can jam, since a step's products need their whole size in it, which can give a false lack of growth. Growth can be very sensitive to those sizes: making one residue 7% smaller cut one cycle's a hundredfold, and giving fragments that differ only in H their own sizes, in place of one, moved some onsets by over 200 K, in several functionals alike. The model also assumes that H crowds only H, that bare metal atoms crowd only each other, that a co-reactant's own O, N, halogen, Si, B, Al or Zn species crowd only each other (but for O beside a halide or oxide precursor), and that all the rest crowd each other. In DFT's layers those groups do crowd each other. The assumption stands in for a real layer's defects and for reactions on top of it, so the groups' amounts can add up to more than a real face holds. One further run has a single group. Where a layer was calculated in two cells, and its lone fragment binds more strongly in the wider one than in the narrower, that gain is left out, as is any smaller repulsion."}, "checks_against_measurements": ["This model missed our pass mark against published processes (70% of each outcome right, and temperatures within 50 K, better than guessing their median and 75% in order). So did an earlier version, whose cases guided its changes. It ran at its own doses, on flat faces, and is fitted to no case, but wasn't built blind to any. Growth counted, self-limited or not, at any temperature that the paper tried, unless one foreign solid stayed favoured. The figures are rev-vdW-DF2's. Its new cases are too few for a pass. Of 6 processes that grew the metal, it grew it in 3, but all of those are just old cases with one more dose. In 6 that grew an oxide or a nitride, it grew no metal, but nothing else either. For 7 precursors, its temperatures of decomposition were a mean 219 K from the published ones (42% of the absolute temperature; +162 K with its sign), or 120 K (23%; +40 K) if their carbon can become graphite, against 85 K for guessing their median. Many of the published ones are only upper bounds, and one is disputed. On the old cases, which are no test of the changes, it grew the metal in 19 of the 24 that did (RPBE in 4, and rev-vdW-DF2 in 2 if every adsorbate crowds every other), and wrongly in 3 of the 11 that didn't. It was off by 78 K (16%; +58 K) in 18 lowest reported temperatures of growth, against 47 K for guessing, and by 267 K (50%; +255 K) in 8 of decomposition, or 126 K (24%; +37 K) with graphite, against 86 K. Temperatures outside 50 to 650 °C count as those ends, and without graphite 9 of the 15 precursors didn't decompose below 650 °C. Most of the processes that grew the metal burn the ligands of Ru, Rh or Ir, and none confirms the model's growth from a chloride, or of a silicide or an aluminide.", "The model also missed our pass mark on published processes for Co, Cu, Ni, Pt, W and four nitrides, with no silicide or aluminide among them. They were listed beforehand, but the model was then changed after runs on closely related cycles, and a few weren't calculated. In rev-vdW-DF2 it grew the metal in 13 of 15 that did (7 if every adsorbate crowds every other, and 4 in RPBE), though two of those were only a Cu precursor's own decomposition. The count stayed at 13 until more of nitrogen's steps were added, which made it 14, but that came after these results had been seen, so the gain is no test. It grew the metal in just 2 of 12 more that had been set aside as poorer tests. It grew a conducting nitride in 2 of 10 that did, and only from 450 °C. Of 28 that gave an oxide, another nitride or nothing, it wrongly grew the conductor in 11 (4 with that crowding), and nothing in 14. With O₂ or O₃ as the only co-reactant, all 12 processes of Co, Cu, Ni and W really gave oxides, but it gave the metal in 7. It was off by a mean 122 K (23% of the absolute temperature; +89 K with its sign) in 11 lowest reported temperatures of growth, most of all on the nitrides, against 79 K for guessing their median. In 11 temperatures of decomposition, many only bounds and none on Cu or Ni, it was off by 264 K (51%; +264 K), or 135 K (26%; +84 K) with graphite, against 66 K. Those figures count as 650 °C the 2 that didn't grow below that, and the 7 that didn't decompose (1 with graphite).", "Against the tabulated enthalpies of 26 whole reactions of 12 precursors (halides, carbonyls and RuO₄), for each molecule of precursor, the mean absolute error was 1.57 eV (47% of the mean size) in rev-vdW-DF2, 1.59 (47%) in r²SCAN+rVV10, 1.94 (57%) in optB88-vdW and 1.76 (52%) in RPBE. Every one was too far uphill in every method, so the methods' spread doesn't show this error. VASP repeated three of them in all but RPBE, and was a further 0.05 to 0.36 eV uphill (2% to 13% of the error). In rev-vdW-DF2, 93 differences between them of over 0.3 eV (5.1 on average) were 15% off, and 95% had the right sign. So rev-vdW-DF2 missed our pass mark (0.5 eV and 15%). For 3 that burn two precursors' ligands, the mean absolute error was 5.53 eV (8.9% of the mean size) in rev-vdW-DF2, 4.46 (7.1%) in r²SCAN+rVV10, 5.67 (9.1%) in optB88-vdW and 4.88 (7.8%) in RPBE. So rev-vdW-DF2 missed our pass mark (the same).", "Against 15 barriers of small molecules on Ru, Rh, Ir and NiAl, derived from measurements (three are those of functionals that match molecular beams, one of them RPBE), the mean absolute error was 0.41 eV (46% of the mean size) in rev-vdW-DF2, 0.50 (55%) in r²SCAN+rVV10, 0.35 (39%) in optB88-vdW and 0.16 (18%) in RPBE. On average rev-vdW-DF2 put the 7 from the gas 0.56 eV (77%) too low, the 5 splittings on the surface 0.29 eV (31%) too low and the 3 recombinations 0.28 eV (22%) too high. In rev-vdW-DF2, 29 differences between them of over 0.2 eV (0.87 on average) were 58% off, and 86% had the right sign. So rev-vdW-DF2 missed our pass mark (0.2 eV and 25%, with differences under 50% off and 85% right in sign). RPBE met it. Trends between faces are barely tested. No measured case had a halogen, a precursor or a large ligand, or was on Mo or a silicide.", "Against 9 binding energies of H, O and small molecules on Ru, Rh and Ir, derived from measurements, the mean absolute error was 0.33 eV (29% of the mean size) in rev-vdW-DF2, 0.49 (43%) in r²SCAN+rVV10, 0.33 (29%) in optB88-vdW and 0.29 (25%) in RPBE. In rev-vdW-DF2, all of them were too strong. RPBE's error is mostly that of NH₃ and two alkanes, which it binds too weakly or not at all. In rev-vdW-DF2, 7 differences between them of over 0.2 eV (0.61 on average) were 25% off, and 100% had the right sign. So rev-vdW-DF2 missed our pass mark (0.2 eV and 25%, with differences under 50% off and 85% right in sign). Trends between faces are barely tested. No measured case had a halogen, a precursor or a large ligand, or was on Mo or a compound."], "this_network": {"fragments": 71, "steps": {"with a saddle": 99, "with no saddle on their lowest proposed path": 1, "with an estimated top": 1, "dropped, since a fragment of theirs falls apart by itself": 1}, "layers": 16}, "how_steps_are_given": "Each functional's list is the reaction energy and the barrier (electronic, in eV), and log10 of the rate constant per second at 200, 300 and 400 °C. All are for the bare face, and count from reactants that lie apart, so crowding changes them. A rate is the constant times each reactant's coverage, and a landing's is for one site at its dose's pressure. The bonds and the prefactor are rev-vdW-DF2's, and the prefactor goes with the electronic barrier at 300 °C. The lists of fastest steps rank only scissions, chosen transfers and desorption, and not additions or most other reverse steps, which may be faster.", "cycle": {"simulation": "rev-vdW-DF2's at 400 °C", "outcome": "no growth of CoSi2, with solid C favoured", "route": "A closed route for one unit of film, which doesn't run at any useful rate. It's pieced together from the commonest steps in any of that simulation's cycles, with a preference for taking up a co-reactant and for ordinary by-products.", "net": {"reaction": "CoCp(CO)2(g) + 2 SiH4(g) → CoSi2(s) + CpH(g) + 2 CO(g) + 7/2 H2(g)", "electronic energy, and free energy at 200, 300 and 400 °C with each gas at 1 bar, in eV": {"rev-vdW-DF2": [-0.04, -2.21, -2.62, -3.04], "r²SCAN+rVV10": [0.06, -2.11, -2.53, -2.94], "optB88-vdW": [0.2, -1.96, -2.38, -2.8], "RPBE": [0.23, -1.94, -2.35, -2.77]}, "agreement": "The functionals agree on the sign at 300 °C, where they differ by up to 0.27 eV, or 11% of its mean size.", "by_other_methods": {"about": "Enthalpy at 298 K, partly from measurement. The gases and the solid's free atoms are in each method, in Gaussians, with rev-vdW-DF2's vibrations. The atoms condense by their elements' measured enthalpies of sublimation (CRC Handbook, 2000), and a compound forms from its elements in rev-vdW-DF2. It has no spin–orbit coupling, whose lowering of a heavy atom would put deposition further downhill. No rate or simulation uses it. Against the tabulated enthalpies of 12 reductions of gaseous halides and oxides by H₂, the mean absolute error was 0.46 eV (20% of the mean size) in ωB97M-V, 0.55 (23%) in ωB97M(2) and 0.35 (15%) in CCSD(T). So ωB97M-V missed our pass mark (0.5 eV and 15%). On the 26 reactions by which the slabs' methods were checked, the mean absolute error was 0.72 eV (21% of the mean size) in ωB97M-V, 0.85 (25%) in ωB97M(2) and 0.32 (9.4%) in CCSD(T). On the 3 that burn ligands, the mean absolute error was 1.68 eV (2.7% of the mean size) in ωB97M-V, 1.68 (2.7%) in ωB97M(2) and 0.32 (2.1%) in CCSD(T) (on the 1 that gave a value). No scored case had Rh or Ir. The double hybrid ωB97M(2) can break down on Ni and Co complexes: it gives 4.0 eV for Ni(CO)4 → Ni + 4 CO, over twice CCSD(T)'s 1.9. No scored case had Co.", "enthalpy_at_25_°C_eV": {"ωB97M-V": -1.83, "ωB97M(2)": 1.19}}}, "doses": [{"dose": "CoCp(CO)2", "sum": "CoCp(CO)2(g) + 3 Si* → CoSi2(s) + cyclo[CH(Si)CHCHCHCH]* + 2 CO(g)", "steps": [{"step": "CoCp(CO)2(g) → CoCp(CO)2*", "rev-vdW-DF2": [-1.81, 0.0, 3.8, 3.7, 3.7], "r²SCAN+rVV10": [-2.11, 0.0, 3.8, 3.7, 3.7], "optB88-vdW": [-1.82, 0.0, 3.8, 3.7, 3.7], "RPBE": [-0.28, 0.0, 1.3, 0.9, 0.6]}, {"step": "CoCp(CO)2* → CoCp(CO)* + CO*, with no saddle by assumption", "note": "Many starts of CoCp(CO)2* fell apart as they relaxed on the learned potential PET-MAD, so the simulation lets it split and rejoin with no saddle, beside any path that has one. DFT didn't test that.", "reaction_energy_eV": {"rev-vdW-DF2": -1.24, "r²SCAN+rVV10": -1.34, "optB88-vdW": -1.21, "RPBE": -1.46}}, {"step": "CoCp(CO)* → Co(Cp)* + CO*", "rev-vdW-DF2": [-0.5, 0.61, 6.3, 7.4, 8.2], "r²SCAN+rVV10": [-0.5, 0.77, 4.6, 6.0, 7.0], "optB88-vdW": [-0.33, 0.54, 7.0, 8.0, 8.7], "RPBE": [-0.25, 0.61, 6.3, 7.5, 8.2], "bonds_at_the_saddle": "Co–C 2.36 Å", "log10_prefactor": 12.8}, {"step": "Co(Cp)* → Co* + (Cp)*", "rev-vdW-DF2": [-0.43, 0.39, 10.0, 10.7, 11.2], "r²SCAN+rVV10": [-0.44, 0.43, 9.5, 10.3, 10.9], "optB88-vdW": [-0.53, 0.29, 11.0, 11.5, 11.9], "RPBE": [-0.49, 0.19, 12.1, 12.4, 12.7], "bonds_at_the_saddle": "Co–C 2.67 Å", "log10_prefactor": 14.1}, {"step": "(Cp)* + Si* → cyclo[CH(Si)CHCHCHCH]*", "rev-vdW-DF2": [0.09, 0.74, 7.1, 8.5, 9.5], "r²SCAN+rVV10": [0.11, 0.95, 4.8, 6.7, 7.9], "optB88-vdW": [0.14, 0.76, 6.8, 8.3, 9.3], "RPBE": [-0.32, 0.59, 8.7, 9.9, 10.7], "bonds_at_the_saddle": "Si–C 2.54 Å", "log10_prefactor": 15.0}, {"step": "CO* → CO(g)", "times": "2", "rev-vdW-DF2": [1.72, 1.72, -1.8, 1.2, 3.3], "r²SCAN+rVV10": [1.85, 1.85, -3.2, 0.1, 2.4], "optB88-vdW": [1.71, 1.71, -1.7, 1.3, 3.4], "RPBE": [1.39, 1.39, 1.7, 4.1, 5.8], "log10_prefactor": 16.3}, {"step": "Co* → Co(s)", "reaction_energy_eV": {"rev-vdW-DF2": 1.18, "r²SCAN+rVV10": 1.08, "optB88-vdW": 1.07, "RPBE": 1.26}}, {"step": "1/2 Co(s) + Si* → 1/2 CoSi2(s)", "times": "2", "reaction_energy_eV": {"rev-vdW-DF2": -0.68, "r²SCAN+rVV10": -0.55, "optB88-vdW": -0.61, "RPBE": -0.56}}]}, {"dose": "SiH4", "sum": "cyclo[CH(Si)CHCHCHCH]* + 2 SiH4(g) → CpH(g) + 7/2 H2(g) + 3 Si*", "steps": [{"step": "cyclo[CH(Si)CHCHCHCH]* → (Cp)* + Si*", "rev-vdW-DF2": [-0.09, 0.66, 6.1, 7.2, 8.0], "r²SCAN+rVV10": [-0.11, 0.84, 4.1, 5.6, 6.7], "optB88-vdW": [-0.14, 0.63, 6.4, 7.5, 8.3], "RPBE": [0.32, 0.91, 3.4, 5.0, 6.2], "bonds_at_the_saddle": "Si–C 2.54 Å", "log10_prefactor": 13.0}, {"step": "SiH4(g) → SiH3* + H*", "times": "2", "note": "No minimum was found for SiH4*, whose pieces stand for it.", "rev-vdW-DF2": [-1.28, 0.0, 5.2, 5.1, 5.1], "r²SCAN+rVV10": [-1.64, 0.0, 5.2, 5.1, 5.1], "optB88-vdW": [-1.17, 0.0, 5.2, 5.1, 5.1], "RPBE": [-0.72, 0.0, 5.2, 5.1, 5.1]}, {"step": "SiH3* → SiH2* + H*", "times": "2", "rev-vdW-DF2": [0.03, 0.17, 11.9, 12.2, 12.4], "r²SCAN+rVV10": [-0.13, 0.16, 12.1, 12.3, 12.5], "optB88-vdW": [0.15, 0.2, 11.6, 11.9, 12.2], "RPBE": [0.06, 0.19, 11.7, 12.0, 12.3], "bonds_at_the_saddle": "Si–H 2.33 Å", "log10_prefactor": 13.7}, {"step": "SiH2* → SiH* + H*", "times": "2", "rev-vdW-DF2": [-0.36, 0.02, 12.9, 12.9, 12.9], "r²SCAN+rVV10": [-0.53, 0.0, 13.0, 13.1, 13.1], "optB88-vdW": [-0.28, 0.09, 12.2, 12.3, 12.4], "RPBE": [-0.4, 0.0, 13.0, 13.1, 13.1], "bonds_at_the_saddle": "Si–H 2.02 Å", "log10_prefactor": 13.1}, {"step": "SiH* → Si* + H*", "times": "2", "rev-vdW-DF2": [0.36, 0.63, 7.0, 8.1, 8.9], "r²SCAN+rVV10": [0.41, 0.77, 5.5, 6.9, 7.9], "optB88-vdW": [0.27, 0.56, 7.8, 8.8, 9.5], "RPBE": [0.41, 0.68, 6.4, 7.7, 8.5], "bonds_at_the_saddle": "Si–H 2.20 Å", "log10_prefactor": 13.7}, {"step": "(Cp)* + H* → CpH*", "rev-vdW-DF2": [-0.21, 0.65, 6.3, 7.5, 8.4], "r²SCAN+rVV10": [-0.19, 0.68, 6.0, 7.3, 8.2], "optB88-vdW": [-0.21, 0.69, 5.9, 7.2, 8.1], "RPBE": [-0.32, 0.79, 4.8, 6.3, 7.3], "bonds_at_the_saddle": "C–H 1.70 Å", "log10_prefactor": 13.2}, {"step": "CpH* → CpH(g)", "rev-vdW-DF2": [1.58, 1.58, 2.4, 5.2, 7.1], "r²SCAN+rVV10": [1.9, 1.9, -1.0, 2.4, 4.8], "optB88-vdW": [1.51, 1.51, 3.2, 5.8, 7.7], "RPBE": [0.4, 0.4, 13.0, 13.1, 13.1], "log10_prefactor": 19.1}, {"step": "2 H* → H2*", "times": "7/2", "rev-vdW-DF2": [0.13, 0.34, 10.7, 11.4, 11.8], "r²SCAN+rVV10": [0.29, 0.49, 9.2, 10.1, 10.7], "optB88-vdW": [0.09, 0.34, 10.7, 11.4, 11.8], "RPBE": [0.07, 0.31, 11.1, 11.7, 12.1], "bonds_at_the_saddle": "H–H 1.38 Å", "log10_prefactor": 14.4}, {"step": "H2* → H2(g)", "times": "7/2", "rev-vdW-DF2": [0.39, 0.39, 11.3, 11.8, 12.2], "r²SCAN+rVV10": [0.52, 0.52, 9.9, 10.7, 11.2], "optB88-vdW": [0.36, 0.36, 11.6, 12.1, 12.4], "RPBE": [0.22, 0.22, 13.0, 13.1, 13.1], "log10_prefactor": 15.3}]}]}, "competing_reactions": {"fastest_steps_of_each_reactant_and_ligand": {"CoCp(CO)2*": [{"step": "CoCp(CO)2* → CoCp(CO)* + CO*, with no saddle by assumption", "values": "as above"}, {"step": "CoCp(CO)2* → Co(CO)2* + (Cp)*", "rev-vdW-DF2": [-0.62, 0.33, 10.1, 10.8, 11.2], "r²SCAN+rVV10": [-0.67, 0.3, 10.5, 11.1, 11.4], "optB88-vdW": [-0.61, 0.29, 10.6, 11.2, 11.5], "RPBE": [-0.66, 0.21, 11.5, 11.9, 12.2], "bonds_at_the_saddle": "Co–C 2.85 Å", "log10_prefactor": 13.7}, {"step": "CoCp(CO)2* → CoCp(CO)* + CO*", "rev-vdW-DF2": [-1.24, 0.38, 9.1, 9.8, 10.3], "r²SCAN+rVV10": [-1.34, 0.5, 7.8, 8.7, 9.3], "optB88-vdW": [-1.21, 0.33, 9.6, 10.2, 10.6], "RPBE": [-1.46, 0.45, 8.3, 9.2, 9.7], "bonds_at_the_saddle": "Co–C 2.19 Å", "log10_prefactor": 13.1}, {"step": "CoCp(CO)2* → CoCp(CO)2(g)", "rev-vdW-DF2": [1.81, 1.81, -0.7, 2.6, 4.8], "r²SCAN+rVV10": [2.11, 2.11, -3.9, -0.1, 2.6], "optB88-vdW": [1.82, 1.82, -0.8, 2.5, 4.8], "RPBE": [0.28, 0.28, 13.0, 13.1, 13.1], "log10_prefactor": 18.4}], "(Cp)*": [{"step": "(Cp)* → CHCHCHCHCH*", "rev-vdW-DF2": [0.03, 0.83, 5.4, 6.9, 7.9], "r²SCAN+rVV10": [-0.09, 0.69, 6.9, 8.2, 9.0], "optB88-vdW": [0.0, 0.94, 4.3, 6.0, 7.1], "RPBE": [-0.03, 0.84, 5.3, 6.8, 7.9], "bonds_at_the_saddle": "C–C 2.19 Å", "log10_prefactor": 14.2}, {"step": "(Cp)* → cyclo[CCHCHCHCH]* + H*", "rev-vdW-DF2": [0.38, 1.23, 2.4, 4.4, 5.9], "r²SCAN+rVV10": [0.28, 1.17, 3.0, 4.9, 6.3], "optB88-vdW": [0.4, 1.3, 1.6, 3.8, 5.3], "RPBE": [0.31, 1.41, 0.5, 2.8, 4.5], "bonds_at_the_saddle": "C–H 1.82 Å", "log10_prefactor": 15.2}], "CO*": [{"step": "CO* → CO(g)", "values": "as above"}, {"step": "CO* → C* + O*", "rev-vdW-DF2": [-0.12, 2.06, -9.5, -5.8, -3.2], "r²SCAN+rVV10": [-0.36, 2.14, -10.3, -6.5, -3.8], "optB88-vdW": [-0.15, 2.07, -9.5, -5.8, -3.2], "RPBE": [0.16, 2.39, -13.0, -8.6, -5.6], "bonds_at_the_saddle": "C–O 1.78 Å", "log10_prefactor": 12.4}]}, "the_precursor_alone": {"about": "One dose and purge of the precursor on the clean face at 400 °C, in rev-vdW-DF2's simulation.", "gases_given_off_less_taken_up_per_nm2": {"CO(g)": 14, "CoCp(CO)2(g)": -7.3, "H2(g)": 2.7, "C2H2(g)": 1.0, "CH2CHCCH(g)": 0.022}, "left_on_each_nm2": {"Co*": 5.0, "CHCHCCHCH*": 3.2, "cyclo[CH(Si)CHCHCHCH]*": 2.8, "CHCC*": 1.0, "CHCHCHCCH*": 0.14, "Co(cyclo[CCHCHCHCH])*": 0.11}, "one_of_its_routes": "CoSi2(s) + CoCp(CO)2(g) → CoSi(s) + Co* + cyclo[CH(Si)CHCHCHCH]* + 2 CO(g)", "steps": [{"step": "CoCp(CO)2(g) → CoCp(CO)2*", "values": "as above"}, {"step": "CoCp(CO)2* → CoCp(CO)* + CO*, with no saddle by assumption", "values": "as above"}, {"step": "CoCp(CO)* → Co(Cp)* + CO*", "values": "as above"}, {"step": "Co(Cp)* → Co* + (Cp)*", "values": "as above"}, {"step": "CO* → CO(g)", "times": "2", "values": "as above"}, {"step": "CoSi2(s) → CoSi(s) + Si*", "reaction_energy_eV": {"rev-vdW-DF2": 0.18, "r²SCAN+rVV10": 0.16, "optB88-vdW": 0.19, "RPBE": 0.08}}, {"step": "(Cp)* + Si* → cyclo[CH(Si)CHCHCHCH]*", "values": "as above"}]}, "by_thermodynamics": {"about": "Each reactant's most favourable overall reaction by itself or with the film, whatever its rate, among the calculated solids and this network's gases, by rev-vdW-DF2's free energy at 300 °C.", "CoCp(CO)2": {"reaction": "9 CoSi2(s) + CoCp(CO)2(g) → 10 CoSi(s) + SiO2(s) + 7 SiC(s) + 5/2 H2(g)", "electronic energy, and free energy at 200, 300 and 400 °C with each gas at 1 bar, in eV": {"rev-vdW-DF2": [-9.93, -10.2, -10.16, -10.11], "r²SCAN+rVV10": [-10.56, -10.84, -10.8, -10.74], "optB88-vdW": [-10.26, -10.53, -10.5, -10.44], "RPBE": [-6.83, -7.1, -7.07, -7.01]}, "agreement": "The functionals agree on the sign at 300 °C, where they differ by up to 3.73 eV, or 39% of its mean size."}, "SiH4": {"reaction": "SiH4(g) → Si(s) + 2 H2(g)", "electronic energy, and free energy at 200, 300 and 400 °C with each gas at 1 bar, in eV": {"rev-vdW-DF2": [-0.24, -0.74, -0.84, -0.94], "r²SCAN+rVV10": [-0.18, -0.69, -0.78, -0.88], "optB88-vdW": [-0.2, -0.7, -0.8, -0.9], "RPBE": [0.0, -0.51, -0.6, -0.7]}, "agreement": "The functionals agree on the sign at 300 °C, where they differ by up to 0.24 eV, or 32% of its mean size."}}, "decomposition_in_the_gas": {"method": "Single points in Gaussian bases in our DFT code, on PBE0-D3(BJ) structures, for the single steps that a search with the learned potential OrbMol-v2 found likeliest. Saddles have transition-state theory's rates, and bonds that break without one a ceiling, from rejoining at every collision. The rates are for 10 Pa of the vapour in 100 Pa of N2, and are forward ones alone, so less is lost where the products rejoin. Surfaces, chains and routes of several steps aren't counted, and can be far faster. Against 5 measured rates of silanes' and aluminium alkyls' eliminations at high pressure, the rates were off by a mean factor of 18.1 in ωB97M-V, 19.8 in PBE0-D3(BJ) and 86.0 in r²SCAN-D4. As free-energy barriers, in ωB97M-V, 8 differences between them of over 0.2 eV (0.68 on average) were 29% off, and 100% had the right sign. So ωB97M-V missed our pass mark (tenfold, with differences under 50% off and 85% right in sign). No transition metal's rate was checked, nor the slowing at low pressure. These rates aren't in the simulation.", "CoCp(CO)2": {"fastest_at_400_°C": "CoCp(CO)2 → CoCp(CO) + CO", "doubts": ["Some of these results are doubtful; see the notes after them."], "log10 of a ceiling on the calculated channels' forward rate per second at 200, 300 and 400 °C": {"ωB97M-V": [4.1, 5.4, 6.0], "PBE0-D3(BJ)": [2.8, 4.5, 5.5], "r²SCAN-D4": [-2.6, 1.0, 3.4], "ωB97M(2)": [-14.5, -8.8, -4.8], "CCSD(T)": [-1.1, 2.2, 4.2]}, "notes_on_the_results": {"doubts": ["The fastest channel, CoCp(CO)2 → CoCp(CO) + CO, needs a change of spin, so its real rate may be lower by many powers of ten.", "ωB97M-V's energy of CoCp(CO)2 → CoCp(CO) + CO is 66 kJ/mol below CCSD(T)'s 187 (both electronic), so the main value is unsure.", "The energy of CoCp(CO)2 → CoCp(CO) + CO by ωB97M(2) lies 108 kJ/mol outside the other functionals' 121 to 201 (all electronic). Either side may be wrong."]}}, "SiH4": {"fastest_at_400_°C": "SiH4 → SiH2 + H2", "doubts": ["This molecule is one of the check's. At 837 °C and high pressure, ωB97M-V's rate for single molecules is 7.4 times too slow."], "log10 of the calculated channels' forward rate per second at 200, 300 and 400 °C": {"ωB97M-V": [-13.9, -9.4, -6.3], "PBE0-D3(BJ)": [-14.8, -10.2, -6.9], "r²SCAN-D4": [-15.2, -10.5, -7.2], "ωB97M(2)": [-14.9, -10.2, -7.0], "CCSD(T)": [-14.4, -9.8, -6.7]}}}}, "simulated_growth": {"about": "Simulated every 25 °C. Growth is the metal's atoms a nm² in the last cycle, and counts from 0.15. It's unlimited, as in chemical vapour deposition, if it's over 30 or if a dose of the precursor by itself still deposits over a quarter as much after 200 to 1,900 s of it, on the shared steps, which lack any traps or routes that this cycle's add. That deposit may then still be changing, by tenfold or more. What one reactant deposits otherwise is named at about that share, and etching is a net loss of the metal. Such rates assume an endless supply of gas. Self-limited growth needn't be saturated, since the cycle may clear the residues that stop a reactant by itself. A window is where growth is self-limited, the metal's share of the deposit is within 9 at.% of the film's, the precursor doesn't go on depositing with its residues, and no foreign solid is named. One is named only if it's favoured at the end of every dose (in unlimited growth, of the precursor's), among the elements and the incomplete set of compounds, nearly all binary, that were calculated. The face also has to hold over one atom a nm² of each of its foreign elements, even if only in whole ligands, so a solid may be favoured within a window too. Of several, the one that gains most for each of its atoms is named, though another may be more stable. All four functionals put every checked deposition from a halide, a carbonyl or RuO4 too far uphill, by about half of its enthalpy's mean size, so a lack of growth, or etching, may be false even where they agree.", "doubt": "As the precursor lands, a ligand already lets go of much of its hold on the metal, so its binding includes that, and its first barriers aren't those of the whole molecule. Whether a search finds such a form is partly chance, and can make similar precursors' binding differ by over 2 eV. The precursor's carbon has no sink in the model's main runs, so any that stays shuts the face, and limits the growth by assumption. A lack of deposition by the precursor alone, or a window's upper end, is therefore no sign that it's stable. In the other limit, if its carbon can also become graphite with no barrier, which may be too easy, the precursor alone first goes on depositing at 450 °C in rev-vdW-DF2. Only bare C atoms and chains become graphite, so any other fragments can jam the face, and delay that by over 100 K.", "rev-vdW-DF2": {"outcomes": {"50 °C": "no growth of CoSi2", "75 °C": "no growth of CoSi2, with solid SiC favoured", "100 to 650 °C": "no growth of CoSi2, with solid C favoured"}, "°C": [100, 150, 200, 250, 300, 350, 400], "Co in a cycle": [0.0053, 0, 0, 0, 0, 0, 0], "Si in a cycle": [0.011, 0, 0, 0, 0, 0, 0], "Co from the precursor alone, with no sink for its carbon": [0, 0, 0, 0, 0, 0.0056, 0], "Co from the precursor alone, if its residues can form solids, and its carbon graphite, with no barrier": [0, 0, 0, 0, 0, 0.0054, 0.019], "still_changing_in_the_last_cycle": "50 and 100 °C", "earlier_cycles_that_did_grow_where_the_last_doesn't,_if_ten_or_more": {"75 °C": 11}, "C left in broken ligands by its first dose": [33, 37, 37, 37, 37, 36, 34], "at_400_°C_where_the_cycles_give_no_growth": {"left_on_each_nm2": {"Si*": 6.2, "CHCHCCHCH*": 4.0, "cyclo[CH(Si)CHCHCHCH]*": 1.8, "CHCC*": 0.98}}}, "r²SCAN+rVV10": {"outcomes": {"50 to 100 °C": "no growth of CoSi2", "125 to 175 °C": "no growth of CoSi2, with solid SiC favoured", "200 to 625 °C": "no growth of CoSi2, with solid C favoured", "650 °C": "no growth of CoSi2, with solid SiC favoured"}, "°C": [100, 150, 200, 250, 300, 350, 400], "Co in a cycle": [0, 0, 0, 0, 0, 0, 0], "Si in a cycle": [0, 0, 0, 0, 0, 0, 0], "Co from the precursor alone, with no sink for its carbon": [0, 0, 0, 0, 0, 0, 0], "Co from the precursor alone, if its residues can form solids, and its carbon graphite, with no barrier": [0, 0, 0, 0, 0, 0, 0], "still_changing_in_the_last_cycle": "75 °C", "C left in broken ligands by its first dose": [37, 38, 39, 40, 40, 40, 40], "at_400_°C_where_the_cycles_give_no_growth": {"left_on_each_nm2": {"CHCHCCHCH*": 4.4, "Si*": 3.4, "cyclo[CH(Si)CHCHCHCH]*": 2.4, "CHCHCHCCH*": 0.74}}}, "optB88-vdW": {"outcomes": {"50 °C": "no growth of CoSi2", "75 to 100 °C": "no growth of CoSi2, with solid SiC favoured", "125 to 650 °C": "no growth of CoSi2, with solid C favoured"}, "°C": [100, 150, 200, 250, 300, 350, 400], "Co in a cycle": [0, 0, 0, 0, 0, 0, 0], "Si in a cycle": [0, 0, 0, 0, 0, 0, 0], "Co from the precursor alone, with no sink for its carbon": [0, 0, 0, 0, 0, 0, 0.0087], "Co from the precursor alone, if its residues can form solids, and its carbon graphite, with no barrier": [0, 0, 0, 0, 0, 0, 0.013], "still_changing_in_the_last_cycle": "75 °C", "earlier_cycles_that_did_grow_where_the_last_doesn't,_if_ten_or_more": {"75 °C": 15}, "C left in broken ligands by its first dose": [32, 38, 38, 38, 38, 38, 35], "at_400_°C_where_the_cycles_give_no_growth": {"left_on_each_nm2": {"Si*": 5.0, "CHCHCCHCH*": 2.4, "CHCC*": 2.2, "cyclo[CH(Si)CHCHCHCH]*": 2.0}}}, "RPBE": {"outcomes": {"50 to 75 °C": "no growth of CoSi2", "100 to 650 °C": "no growth of CoSi2, with solid C favoured"}, "°C": [100, 150, 200, 250, 300, 350, 400], "Co in a cycle": [0.0057, 0, 0, 0, 0, 0, 0], "Si in a cycle": [0.011, 0, 0, 0, 0.0071, 0, 0], "Co from the precursor alone, with no sink for its carbon": [0, 0, 0.011, 0, 0, 0.0052, 0.0063], "Co from the precursor alone, if its residues can form solids, and its carbon graphite, with no barrier": [0, 0, 0.011, 0, 0, 0, 0.021], "still_changing_in_the_last_cycle": "50 to 125 and 325 to 350 °C", "earlier_cycles_that_did_grow_where_the_last_doesn't,_if_ten_or_more": {"375 °C": 11}, "C left in broken ligands by its first dose": [15, 18, 13, 10, 9.6, 9.1, 7.7], "at_400_°C_where_the_cycles_give_no_growth": {"left_on_each_nm2": {"Si*": 15, "CHCC*": 5.3}, "most_limiting_step": "The face is still slowly filling with C, of which the doses remove less than they bring."}}, "rev-vdW-DF2, if every adsorbate crowds every other": {"50 to 75 °C": "no growth of CoSi2", "100 to 625 °C": "no growth of CoSi2, with solid C favoured", "650 °C": "no growth of CoSi2"}}, "one_simulated_cycle": {"about": "Cycle 100 of rev-vdW-DF2's simulation at 400 °C, on each nm². Only the largest amounts are given.", "doses": [{"dose": "CoCp(CO)2", "gases_given_off_less_taken_up": {}, "left_after_its_purge": {"Si*": 6.2, "CHCHCCHCH*": 4.0, "cyclo[CH(Si)CHCHCHCH]*": 1.8, "CHCC*": 0.98, "CHCHCHCCH*": 0.17, "C2*": 0.086}, "change_in_solids": {}}, {"dose": "SiH4", "gases_given_off_less_taken_up": {}, "left_after_its_purge": {"Si*": 6.2, "CHCHCCHCH*": 4.0, "cyclo[CH(Si)CHCHCHCH]*": 1.8, "CHCC*": 0.98, "CHCHCHCCH*": 0.17, "C2*": 0.087}, "change_in_solids": {}}]}, "simulated_window_up_to_400_°C": {"rev-vdW-DF2": "none", "r²SCAN+rVV10": "none", "optB88-vdW": "none", "RPBE": "none", "agreement": "No functional has one.", "rev-vdW-DF2, if every adsorbate crowds every other": "none"}}